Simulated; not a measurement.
{"property": "how strain changes a hop's barrier", "host": "diamond", "formula": "C", "defect": "an interstitial Br", "symbol": "Br_i", "method": "Plane-wave PAW DFT, in a supercell of 256 sites with one k-point away from Γ, Gaussian smearing of 0.01 eV and no symmetry, at 0 K and without vibrations, dispersion or spin–orbit coupling. The starts are the lowest form and the highest saddle of the lowest path for long-range travel that a search with elastic bands had found in r²SCAN, without strain and with an older build. r²SCAN relaxed the atoms to 0.005 eV/Å without strain, and to 0.01 at each strain of the series. The saddle, to twice those forces, came from a minimum-mode search that tested its curvature and order once but not its ends, and was mostly followed by relaxations across that mode and our own Newton steps along it. HSE06 and PBEsol each moved the atoms again, without strain. Each method has its own lattice and elastic constants, and its cutoff's middle is 450 eV in r²SCAN, 390 eV in HSE06 and 390 eV in PBEsol. Each relaxed cell was searched for lower electronic states. A strained one starts from the unstrained structure and magnetic order, so another form may come lower under strain. Dipoles come from the stress less the perfect supercell's, averaged over the defect's own symmetry. Charged formation energies have Kumagai and Oba's correction, with r²SCAN's static permittivity and its slope in the strain. Their dipoles take the band edge's own slope, in place of the program's estimated offset. A barrier is a plain difference of energies.", "known_error": "This kind missed its check against measurements. The main methods missed five measured migration volumes, all small, by 93% of their mean size on average. Only one was in a host with a gap, germanium, where r²SCAN has the right sign but over twice the size. No saddle's anisotropy was checked. A migration volume can depend on the supercell's size, mostly in oxides and Ge. In r²SCAN a larger supercell changed 13 of 77 migration volumes by over 10% and 0.5 Å³, with a median of 19% among those. Ten of them were among the 32 in oxides, and two among the five in Ge.", "definitions": "Strain and stress are positive in tension. The conventional cell's a lies along x and its b in the plane of x and y, and tensors are listed as xx, yy, zz, yz, xz and xy. The elastic dipole is minus the formation energy's slope in the strain, with the atoms' chemical potentials fixed. The relaxation volume is that energy's slope in the pressure, where 1 Å³ is 6.24 meV/GPa. It's the crystal's change of volume at a fixed number of sites. An atom's listed neighbours are only its nearest, and may leave out bonds that are over about a tenth longer. A charged defect's values depend on where its electrons go, and have the Fermi level tied to the valence band's top unless they name the conduction band. Where a strain splits either edge, dipoles and slopes take its mean. The barrier is the saddle's energy over the lowest form's, which needn't lie beside it, and leaves out the defect's formation. The migration dipole is the saddle's less the mean over the lowest form's orientations, and a positive migration volume means that pressure raises the barrier. Under biaxial strain the crystal is a film on the named plane with a free face, and under uniaxial stress a bar along the named direction with free sides, both by linear elasticity. Slopes are for the printed orientation under each equivalent plane or direction. The series takes at each sign the one that lowers the energy most, as if the defect could turn, and does so for the form and the saddle separately, so it gives the easiest copy of this hop, which needn't be enough for long-range travel. The barrier's slopes hold only while a strain splits the lowest form's orientations by less than kT.", "notes": ["In its lowest form the added Br has taken a site of C, and the lattice nearby has made room for the C that it ousted.", "This charge needn't be the stable one at a given Fermi level."], "host_crystal": {"space_group": "Fd-3m", "a_b_c_Å": {"r²SCAN": [3.56, 3.56, 3.56], "HSE06": [3.545, 3.545, 3.545], "PBEsol": [3.554, 3.554, 3.554]}, "volume_per_atom_Å3": {"r²SCAN": 5.64, "HSE06": 5.57, "PBEsol": 5.61}, "bulk_modulus_GPa": {"r²SCAN": 451, "HSE06": 471, "PBEsol": 451}, "elastic_constants_in_r²SCAN_GPa": {"C11": 1113, "C12": 120, "C44": 588}, "band_gap_eV": {"r²SCAN": 4.36, "HSE06": 5.33, "PBEsol": 4.03}, "gap_under_pressure_meV_per_GPa": {"r²SCAN": 5.1, "HSE06": 5.3, "PBEsol": 5.0}}, "lowest_form": {"charge": 1, "net_spin_μB": 0, "structure_in_r²SCAN": {"point_group_within_0.04_Å": "m", "in_words": "One Br has 5 C at 1.91 to 2.00 Å, and lies 0.38 Å from a site of C, which in the perfect crystal has 4 neighbours at a mean 1.54 Å. One C has 3 C at 1.33 to 1.48 Å, and lies 0.50 Å from a site of C, which in the perfect crystal has 4 neighbours at a mean 1.54 Å. One C lies between the sites, with 3 C at 1.30 to 1.38 Å. A site of C, which in the perfect crystal has 4 neighbours at a mean 1.54 Å, is empty, with 1 Br at 1.16 Å and 3 C at 1.60 to 1.67 Å from its middle. In all, the count of empty sites is 1, and that of guests and atoms off their own sites 5. The host's other largest moves are C by 0.33 Å, C by 0.33 Å and C by 0.31 Å.", "nearest_atoms_Å": ["C -0.18 -0.76 -1.21", "C -0.66 -0.94 0.02", "Br 1.17 0.59 -0.59", "C -0.65 -0.02 0.94", "C -0.18 1.21 0.76", "C -1.45 -2.02 0.32", "C -1.45 -0.32 2.02", "C 0.55 -1.87 -1.81", "C -1.28 0.01 -1.84", "C 1.46 -1.04 1.04", "C 2.39 -0.20 -1.82", "C 2.39 1.82 0.20", "C 0.38 1.84 -1.84", "C -2.37 -1.14 1.14"]}, "Bader_charges_and_volumes_in_r²SCAN": "Br +0.75 e and 10.4 Å³; C -0.14 e and 5.4 Å³; C -0.03 e and 5.1 Å³", "elastic_dipole_eV": {"r²SCAN": [56.3, 71.1, 71.1, -24.8, -11.7, 11.7], "HSE06": [56.6, 70.5, 70.5, -24.6, -12.1, 12.1], "PBEsol": [54.7, 69.3, 69.3, -23.1, -11.9, 11.9]}, "relaxation_volume_Å3": {"r²SCAN": 23.5, "HSE06": 22.4, "PBEsol": 22.9}, "relaxation_volume_with_the_Fermi_level_at_the_conduction_band_Å3": {"r²SCAN": 24.3, "HSE06": 23.3, "PBEsol": 23.7}}, "saddle": {"charge": 1, "net_spin_μB": 0, "structure_in_r²SCAN": {"point_group_within_0.04_Å": "2", "in_words": "One Br lies between the sites, with 2 C at 1.62 Å and 2 C at 1.93 Å. One C has 2 C at 1.43 to 1.50 Å and 1 Br at 1.62 Å, and lies 0.67 Å from a site of C, which in the perfect crystal has 4 neighbours at a mean 1.54 Å. The host's other largest moves are C by 0.67 Å, C by 0.33 Å and C by 0.32 Å.", "nearest_atoms_Å": ["C 0.69 -0.40 -0.14", "Br -0.69 0.40 0.14", "C 1.23 -1.06 1.01", "C 1.28 0.77 -0.88", "C -0.97 1.19 1.53", "C -0.65 -1.19 -0.96", "C -1.79 1.98 0.18"]}, "Bader_charges_and_volumes_in_r²SCAN": "Br +0.64 e and 9.4 Å³; C -0.33 e and 5.6 Å³", "elastic_dipole_eV": {"r²SCAN": [68.2, 63.9, 68.2, 27.8, -19.2, -27.8], "HSE06": [67.7, 64.3, 67.7, 28.9, -20.5, -28.9], "PBEsol": [65.5, 61.5, 65.5, 26.9, -18.6, -26.9]}, "relaxation_volume_Å3": {"r²SCAN": 23.7, "HSE06": 22.7, "PBEsol": 22.8}, "relaxation_volume_with_the_Fermi_level_at_the_conduction_band_Å3": {"r²SCAN": 24.5, "HSE06": 23.5, "PBEsol": 23.6}}, "hop": {"largest_moves_between_its_ends": "Br by (-0.5, 0.5, 0.5) Å", "barrier_eV": {"r²SCAN": 5.96, "HSE06": 5.57, "PBEsol": 5.49}, "migration_dipole_eV": {"r²SCAN": [2.0, -2.3, 2.0, 27.8, -19.2, -27.8], "HSE06": [1.8, -1.6, 1.8, 28.9, -20.5, -28.9], "PBEsol": [1.1, -3.0, 1.1, 26.9, -18.6, -26.9]}, "migration_volume_Å3": {"r²SCAN": 0.2, "HSE06": 0.2, "PBEsol": -0.1}, "slopes_of_the_barrier": {"meV_per_%_of_biaxial_strain": {"(0 0 1), (1 0 0)": {"r²SCAN": 7, "HSE06": 2, "PBEsol": 22}, "(0 1 0)": {"r²SCAN": -45, "HSE06": -40, "PBEsol": -29}}, "meV_per_%_of_strain_under_uniaxial_stress": {"[1 1 0], [0 1 -1]": {"r²SCAN": 285, "HSE06": 292, "PBEsol": 282}, "[1 -1 0], [0 1 1]": {"r²SCAN": -278, "HSE06": -290, "PBEsol": -261}, "[1 0 -1]": {"r²SCAN": -217, "HSE06": -227, "PBEsol": -203}, "[1 0 1]": {"r²SCAN": 172, "HSE06": 187, "PBEsol": 174}}}, "classical_rates_with_an_assumed_prefactor_of_1e13_per_s": {"at_400_°C": {"log10_of_hops_per_s": {"r²SCAN": -31.6, "HSE06": -28.7, "PBEsol": -28.1}, "factor_at_1_GPa_of_pressure": {"r²SCAN": 0.98, "HSE06": 0.98, "PBEsol": 1.0}, "range_of_the_methods_in_decades": 3.5}, "at_1000_°C": {"log10_of_hops_per_s": {"r²SCAN": -10.6, "HSE06": -9.1, "PBEsol": -8.7}, "factor_at_1_GPa_of_pressure": {"r²SCAN": 0.99, "HSE06": 0.99, "PBEsol": 1.0}, "range_of_the_methods_in_decades": 1.9}}}, "agreement_of_the_methods": "Each of the defect's volumes and slopes has 3 methods. Of the 10 that aren't close to zero, they agree on every sign, and their range is a median 6% of the largest size.", "series_in_r²SCAN": {"hydrostatic_pressure": {"volume_change_%": [-1.5, 0.0, 1.5], "pressure_GPa": [6.97, 0.0, -6.56], "lowest_form": {"mean_distance_from_Br_to_its_5_nearest_C_Å": [1.94, 1.952, 1.963]}, "saddle": {"mean_distance_from_Br_to_its_2_nearest_C_Å": [1.616, 1.621, 1.627]}, "barrier_eV": [5.969, 5.959, 5.951]}, "biaxial_strain_on_(0 0 1)_unless_another_is_named": {"strain_%": [-2.0, -1.0, 0.0, 1.0, 2.0], "stress_GPa": [-26.07, -12.54, 0.0, 11.62, 22.38], "volume_change_per_unit_strain": 1.78, "lowest_form": {"plane": ["(0 0 1)", "(0 0 1)", null, "(1 0 0)", "(1 0 0)"], "mean_distance_from_Br_to_its_5_nearest_C_Å": [1.926, 1.939, 1.952, 1.967, 1.983]}, "saddle": {"plane": ["(0 0 1)", "(0 0 1)", null, "(0 1 0)", "(0 1 0)"], "mean_distance_from_Br_to_its_2_nearest_C_Å": [1.611, 1.616, 1.621, 1.628, 1.635]}, "barrier_eV": [6.129, 6.031, 5.959, 6.042, 6.14]}, "uniaxial_stress_along_[1 1 0]_unless_another_is_named": {"strain_%": [-1.0, 0.0, 1.0], "stress_GPa": [-12.3, 0.0, 11.54], "volume_change_per_unit_strain": 0.88, "lowest_form": {"direction": ["[0 1 1]", null, "[0 1 -1]"], "mean_distance_from_Br_to_its_5_nearest_C_Å": [1.942, 1.952, 1.957]}, "saddle": {"direction": ["[1 1 0]", null, "[1 -1 0]"], "mean_distance_from_Br_to_its_2_nearest_C_Å": [1.621, 1.621, 1.625]}, "barrier_eV": [5.897, 5.959, 5.999]}}, "run_times": ["r²SCAN relaxation and search for lower states of the perfect supercell, in the DFT code (256 atoms): 114 s on 8 vCPUs (AMD EPYC).", "r²SCAN relaxation and search for lower states, in the DFT code (257 atoms): 224 s on 8 vCPUs (AMD EPYC).", "r²SCAN relaxations and searches for lower states under strain of the perfect supercell, in the DFT code, 8 runs (256 atoms): 117 to 241 s each on 8 vCPUs (AMD EPYC).", "r²SCAN relaxations and searches for lower states under strain, in the DFT code (257 atoms): 1,815 s on 8 vCPUs (AMD EPYC).", "r²SCAN saddle search and search for lower states, in the DFT code (257 atoms): 840 s on 8 vCPUs (Intel Xeon).", "r²SCAN saddle searches and searches for lower states under strain, in the DFT code (257 atoms): 6,742 s on 8 vCPUs (Intel Xeon).", "HSE06 relaxation and search for lower states of the perfect supercell, in the DFT code (256 atoms): 571 s on 8 vCPUs (AMD EPYC).", "HSE06 relaxation and search for lower states, in the DFT code (257 atoms): 23 s on one H100.", "HSE06 saddle search and search for lower states, in the DFT code (257 atoms): 26 s on one H100.", "PBEsol relaxation and search for lower states of the perfect supercell, in the DFT code (256 atoms): 39 s on 8 vCPUs (AMD EPYC).", "PBEsol relaxation and search for lower states, in the DFT code (257 atoms): 75 s on 8 vCPUs (AMD EPYC).", "PBEsol saddle search and search for lower states, in the DFT code (257 atoms): 92 s on 8 vCPUs (Intel Xeon)."]}